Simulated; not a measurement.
{"formula": "Na2GaPaS5", "space_group": "Cmc2_1", "property": "relaxed structure and formation energy", "method": {"name": "r²SCAN+rVV10", "program": "dft", "known_error": "On compounds of Pa to Cm in our tests, with or without rVV10, it missed over 50 measured formation enthalpies by 0.07 to 0.08 eV per atom and 147 volumes by 2.2% on average. Its competing phases and elements may have used any of our builds. Put on one zero, their energies agreed within 0.13 meV per atom in nine of ten, but about one magnetic run in fifty ended in another state."}, "notes": ["The values with spin–orbit coupling rest on a further run, with no atom moved. All the others leave it out. With Pa to Cm we haven't tested the coupling's effect on the formation energy against measurement, and it can differ much between functionals and between programs.", "The hull is built from a list of measured and predicted phases of these elements, in the same method. Most of those were relaxed by a learned potential and then loosely by DFT, which in a few left the potential's cell as it was.", "In our tests the cohesive energies of Th to Cm missed by up to 1 eV per atom.", "A label such as Na1 counts that element's sites, in the structure's order.", "Our list of phases has no other structure of this formula, so none was compared.", "Few compounds of Pa have been made, so a missing competing phase is likelier than usual.", "Protactinium has no stable isotope, so this crystal is radioactive.", "The gap in r²SCAN+rVV10 is typically 20 to 30% too narrow, by our tests.", "With spin–orbit coupling a gap in r²SCAN+rVV10 is usually too narrow, so it needn't be nearer the real one than the gap without."], "values": {"formation_energy_eV_per_atom": -1.385, "energy_above_hull_meV_per_atom": 81, "cohesive_energy_eV_per_atom": 4.44, "band_gap_eV": 1.32, "gap_is_direct": false, "least_direct_gap_eV": 1.35, "density_g_per_cm3": 3.96, "volume_Å3_per_atom": 23.64, "magnetic_order": "none", "formation_energy_with_spin_orbit_eV_per_atom": -1.392, "band_gap_with_spin_orbit_eV": 1.14, "least_direct_gap_with_spin_orbit_eV": 1.25, "dimensions_of_bonding": 3, "is_polar": true, "nearest_neighbours_Å": {"Ga–S": 2.15, "Pa–S": 2.47, "Na–S": 2.82}, "neighbours": {"Na1": "6 S (5 at 2.82 to 2.97 and 1 at 3.49 Å) [2 more S at 4.07 Å]", "Na2": "7 S at 2.84 to 3.35 Å [1 more S at 3.73 Å]", "Ga": "4 S (1 at 2.15, 1 at 2.36 and 2 at 2.39 Å) [GaS₄ tetrahedron, uneven bonds, angles 98 to 117°]", "Pa": "6 S at 2.47 to 2.77 Å [PaS₆ octahedron, uneven bonds, angles 82 to 99°]", "S1": "2 Ga at 2.39 Å (111° apart), 1 Pa at 2.77 Å and 1 Na at 2.97 Å", "S2": "2 Pa at 2.62 Å (97° apart) and 3 Na (2 at 3.35 and 1 at 3.49 Å)", "S3": "1 Ga at 2.36 Å, 2 Pa at 2.71 Å and 1 Na at 3.29 Å", "S4": "1 Pa at 2.47 Å and 4 Na (2 at 2.88 and 2 at 2.98 Å)", "S5": "1 Ga at 2.15 Å and 4 Na (2 at 2.82 and 2 at 2.84 Å)"}, "shortest_distances_of_other_pairs_Å": {"Ga–Pa": 3.61, "Na–Ga": 3.73, "Na–Na": 3.93, "Ga–Ga": 3.93, "Pa–Pa": 3.93}, "lowest_mixture_of_other_formulas": [{"formula": "Na3PaS4", "space_group": "P2/c", "share_of_atoms": 0.494, "formation_energy_eV_per_atom": -1.689, "structure_is_by_analogy": true}, {"formula": "NaGa3S5", "space_group": "R32", "share_of_atoms": 0.333, "formation_energy_eV_per_atom": -0.974, "structure_is_by_analogy": true}, {"formula": "Pa2S5", "space_group": "C2/c", "share_of_atoms": 0.173, "formation_energy_eV_per_atom": -1.776, "structure_is_from": "Alexandria"}], "energy_above_that_mixture_meV_per_atom": 81}, "structure": {"cell": {"a": 3.931, "b": 17.087, "c": 12.671}, "sites": [["Na", "4a", 0, 0.0845, 0], ["Na", "4a", 0, 0.1087, 0.3234], ["Ga", "4a", 0, 0.4339, 0.2404], ["Pa", "4a", 0, 0.2203, 0.623], ["S", "4a", 0, 0.0582, 0.6335], ["S", "4a", 0, 0.2883, 0.9865], ["S", "4a", 0, 0.2971, 0.2688], ["S", "4a", 0, 0.3636, 0.6509], ["S", "4a", 0, 0.4982, 0.3866]], "relaxed_in": "r²SCAN+rVV10", "before_relaxation": {"source": "a calculated one from the Alexandria database", "space_group": "Cmc2_1", "cell": {"a": 3.988, "b": 17.38, "c": 13.325}, "sites": [["Na", "4a", 0, 0.0779, 0], ["Na", "4a", 0, 0.0943, 0.3001], ["Ga", "4a", 0, 0.4221, 0.2398], ["Pa", "4a", 0, 0.2259, 0.6202], ["S", "4a", 0, 0.0663, 0.6367], ["S", "4a", 0, 0.2818, 0.9934], ["S", "4a", 0, 0.2871, 0.2598], ["S", "4a", 0, 0.3682, 0.6437], ["S", "4a", 0, 0.4915, 0.376]]}}, "notes_on_the_results": {"notes": ["DFT reaches this structure both by itself and after a learned potential has taken the relaxation's first steps. No distortion of lower symmetry was looked for, except any that an order of spins or orbitals brings, so the crystal may be unstable against one.", "Through its 6 S, Na1 shares edges with 4 Na and 2 Pa, and corners with 6 Na (Na–S–Na 124 to 164°), 4 Ga and 1 Pa. Through its 7 S, Na2 shares faces with 2 Na, edges with 2 Na and 3 Pa, and corners with 6 Na, 3 Ga and 2 Pa. Through its 4 S, Ga shares edges with 2 Pa, and corners with 7 Na and 2 Ga (Ga–S–Ga 111°). Through its 6 S, Pa shares edges with 5 Na, 2 Ga and 2 Pa, and corners with 3 Na.", "The formation energy is relative to bcc Na, α-Ga, tetragonal Pa and orthorhombic S₈.", "No moments survive from a start with parallel spins.", "The band gap is indirect, from the zone-boundary point k = (0, 1, 0) to the zone-boundary point k = (0.5, 0.5, 0.5). The least direct gap lies at Γ. Here k is in the reciprocal axes of the conventional cell."]}, "run_times": {"relaxation_and_ground_state": ["The learned potential PET-MAD, first guess at the structure, which DFT may not use (18 atoms): 12 s on 4 vCPUs (AMD EPYC).", "r²SCAN+rVV10 single point, 3 runs (18 atoms): from 23 s (20 k-points) to 65 s (24 k-points, spin-polarised) on 4 vCPUs (Intel Xeon), summing to 2.5 min.", "r²SCAN+rVV10 single point (18 atoms, 120 k-points): 22 s on 16 vCPUs (Intel Xeon).", "r²SCAN+rVV10 relaxation, 2 runs (18 atoms): 18 s (24 k-points, 9 steps) and 23 s (20 k-points, 8 steps) on 16 vCPUs (Intel Xeon).", "r²SCAN+rVV10 single point with band energies, 2 runs (18 atoms, 24 k-points): 10 s (bands at 18 k-points) and 36 s (bands at 49 k-points) on 16 vCPUs (Intel Xeon).", "r²SCAN+rVV10+SOC single point with band energies, 2 runs (18 atoms, 20 k-points): 22 s (with a search for the band edges over many further k-points) and 43 s (bands at 11 k-points) on 16 vCPUs (Intel Xeon).", "Together these used 57 vCPU-minutes."]}}